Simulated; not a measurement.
{"formula": "BaSrAg2Te2F2", "space_group": "P4mm", "property": "point defect", "of": {"defect": "K on Ba's site"}, "method": {"name": "r²SCAN supercell at one k-point, searched from several starting structures in PBEsol, relaxed in VASP, given its energies by single points in our DFT code, corrected for its size, and set against HSE06's band edges", "program": "VASP 6.6.1 for the supercells' structures, with our DFT code for their energies, our DFT code for the band edges and the permittivity, and pydefect 0.10.1 for the correction", "known_error": "Twenty-four acceptors' levels were 0.26 eV from measured ones on average, and mostly too deep; formation energies were 0.5 eV off for Schottky and Frenkel pairs, nearly all in halides, and a like calculation of neutral oxygen vacancies was 0.8 eV off. All those tests but the oxygen vacancies' had VASP's energies for the supercells, and not our DFT code's. The cells weren't relaxed again in our DFT code, which would usually change the energies only slightly."}, "notes": ["Charges from +1 to −1 were calculated, in a supercell of 48 atoms whose images lie 9.9 Å apart. There, at one mean-value k-point, away from Γ, VASP relaxed seven defect structures with PBEsol, and then, with r²SCAN, the best at each charge that the defect held. A relaxation stops, often at its first step in the second functional, once it is predicted to gain under 4 meV more in the first or 8 meV in the second, and that gain is counted. One that runs out of steps may have up to 50 meV left. The size correction (after Kumagai and Oba) uses a static permittivity of 13.2 to 13.9 by axis.", "Only the nearest neighbours are listed, so longer bonds may be left out.", "The remaining notes are on the crystal's structure and ground state.", "r²SCAN puts Cu's and Ag's filled d levels too high, so such a compound's gap is typically 0.6 to 1.1 eV too narrow, and can close.", "With spin–orbit coupling a gap in r²SCAN is usually too narrow, so it needn't be nearer the real one than the gap without."], "structure": {"cell": {"a": 4.439, "c": 9.715}, "sites": [["Ag", "2c", 0.5, 0, 0], ["Ba", "1a", 0, 0, 0.3634], ["Sr", "1b", 0.5, 0.5, 0.6436], ["Te", "1a", 0, 0, 0.8091], ["Te", "1b", 0.5, 0.5, 0.1925], ["F", "2c", 0.5, 0, 0.5159]], "relaxed_in": "r²SCAN", "starting_structure": "a calculated one from the Open Quantum Materials Database"}, "values": {"host_band_gap_eV": 2.29, "stable_charges": [0, -1], "transition_levels": [{"charges": "0/-1", "above_valence_band_eV": 0.07, "below_conduction_band_eV": 2.22, "kind": "shallow acceptor"}], "formation_energy_with_fermi_level_at_valence_band_top_eV": {"0": 0.71, "-1": 0.78}, "formation_energy_with_fermi_level_in_mid_gap_eV": -0.37, "growth_for_these_energies": {"favours_the_defect": "most", "chemical_potentials_from_elements_at_0_K_eV": {"K": -2.26, "Ba": -4.35}, "in_equilibrium_with": ["the phases into which the crystal would decompose, in its place", "solid BaAgTeF from the Materials Project", "solid SrAgTeF from the Materials Project", "solid SrF₂ from the Materials Project", "solid KAg₃Te₂ from the Materials Project", "solid KBaAg₂Te₄ from our own calculations"]}}, "ground_state": {"method": "r²SCAN", "program": "our DFT code", "energy_above_hull_meV_per_atom": 7, "magnetic_order": "none"}, "notes_on_the_results": {"notes": ["Aligned by the mean electrostatic potential, HSE06's valence-band top lies 0.32 eV below r²SCAN's, and its conduction-band bottom 0.07 eV above r²SCAN's, whose gap is 1.90 eV with the supercell's settings. These values leave out spin–orbit coupling, which narrows the ground state's gap by 0.20 eV. Unless it is said below, a deep level stays put while those edges move, so its depth changes by that edge's shift.", "The formation energies and levels are from single points in our DFT code with r²SCAN, at the same k-point, on the structures that VASP relaxed: the perfect cell's and the defect's at a charge of −1. The elements' energies are our DFT code's too, as the chemical potentials are. The structures, the spins, the orbitals that decide which states count and the band masses are VASP's. So are r²SCAN's own gap and band edges above.", "The level (0/−1) is shallow: no deeper state of its hole was found by a search that began in PBEsol, and a hydrogen-like model with a calculated band mass of 0.88 free-electron masses binds it by roughly 0.066 eV.", "At a charge of −1, it has 4 F at 2.74 Å and 4 Te at 3.60 Å, where Ba had 4 F at 2.67 Å and 4 Te at 3.55 Å.", "These energies put the crystal 7 meV per atom above its competing phases of other formulas, which is within the functional's error, so it is taken as level with them, which narrows the chemical potentials' range or fixes them.", "F₂ is taken as no richer than at 1000 K and 1 bar, and all else is at 0 K. With the Fermi level less than 1.51 eV below the conduction-band bottom its energy is below zero, so it would form until it had pushed the Fermi level back."]}, "run_times": {"this_property": ["Our DFT code, r²SCAN single point (8 atoms, 75 k-points): 8 s on 4 vCPUs (AMD EPYC).", "Our DFT code, HSE06 single point with band energies (8 atoms, 75 k-points, bands at 1 k-point): 39 s on 16 vCPUs (AMD EPYC).", "Our DFT code, r²SCAN single point with band energies (8 atoms, 147 k-points, bands at 4 k-points): 11 s on 4 vCPUs (AMD EPYC).", "Our DFT code, r²SCAN DFPT Γ-point phonons, permittivity and Born charges with their ground state (8 atoms, 72 k-points, 200-point k-mesh for the density and further k-points of its own for the field's response): 34 s on 16 vCPUs (AMD EPYC).", "pydefect, finite-size charge corrections, 6 runs: 2 s each on 4 vCPUs (AMD EPYC), summing to 12 s.", "Our DFT code, r²SCAN single point, 2 runs (48 atoms, 1 k-point): 21 s and 24 s (charged cell) on 4 vCPUs (Intel Xeon).", "Its runs, timed or not, include those on the perfect crystal, and any on an element, but not those behind its hull of competing phases."]}}